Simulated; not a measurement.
{"material": "amorphous SiO₂/largely crystalline HfO₂ with an oxide layer of 50% B and 50% Sc", "family": "dipole layers between amorphous silica and largely crystalline hafnia", "design": {"dopant": "B", "codopant": "Sc", "share": 50}, "added_cations_1e14_per_cm2": {"B": 3.63, "Sc": 3.63}, "method": "Learned potentials made this structure. NEP89 quenched the two films, and PET-MAD relaxed them, and then, with every mass set to 25 u, melted the middle of the stack at 5000 K, held it at 3200 K for 4.5 ps, cooled it to 1400 K in 9 ps and then to 100 K, and relaxed it. r²SCAN at 500 eV (PAW, Γ point, dipole correction) then relaxed it for up to 12 steps, towards 0.12 eV/Å. Atoms tagged 0 stayed where the potentials put them, and those tagged 2 moved as one body. The undoped stacks' and crystalline oxides' values were calculated beforehand in the DFT code, with the same PAW files. A threshold shift is the vacuum step of a blank, which is the same stack with a layer of HfO₂, less this stack's.", "check_against_measurements": "This method missed its check: for six elements, differences between mean shifts were 0.32 V off, where 0.25 was allowed and predicting no change gives 0.44. That supports a large change's direction, and not its size. The other quantities are unchecked. No measured shift was compared for B. Measured with Sc alone, in other stacks: −0.05 V for a whole film of its oxide, with fixed charge taken out (Adachi et al., ECS Transactions 11(4), 157, 2007).", "limits": "There is no silicon channel, gate metal or fixed charge, and the layer was put at the interface by hand. The potentials have no explicit long-range electrostatics. PET-MAD's energies favour large dipoles more than r²SCAN's do, so it probably exaggerates differences between layers. The slab's free faces can set its gap. The melt's height is fixed by an assumed volume for each oxide, which the added thickness mostly repeats.", "note": "This is one small glass. Its step scatters from glass to glass by 0.6 to 1.2 V, depending on the layer, so only the mean of many is a prediction. A state's shares are as the DFT code divides it among the atoms, and another division would give other shares.", "zero_of_the_shifts": "The blank only adds HfO₂ to HfO₂, which should shift nothing, yet its vacuum step lies 0.26 ± 0.05 V from that of the stack with no layer, for an unknown cause. So the zero of these shifts is unsure by about that much, and those from the blank were mostly more negative than the measured ones. This layer's mean shift is negative from the blank and positive from the stack with no layer, so the calculation doesn't show which way it moves a threshold.", "threshold_shift_of_all_cells_V": {"mean": -0.208, "standard_error": 0.075, "cells": 126, "mean_from_the_stack_with_no_layer": 0.061}, "r2SCAN": {"vacuum_step_hafnia_less_silica_eV": -0.891, "slab_gap_eV": 4.11, "highest_filled_state_shares": {"O": 0.96, "Si": 0.0, "Hf": 0.04, "B": 0.0, "Sc": 0.0}, "lowest_empty_state_shares": {"O": 0.33, "Si": 0.01, "Hf": 0.36, "B": 0.01, "Sc": 0.3}, "threshold_shift_V": -0.967, "largest_force_left_eV_per_angstrom": 0.104, "dopants": {"B": {"effective_coordination_number": 2.93, "oxygen_bond_angstrom": 1.364, "share_of_its_oxygens_on_Si": 0.25, "share_of_its_oxygens_on_Hf": 0.67}, "Sc": {"effective_coordination_number": 4.01, "oxygen_bond_angstrom": 2.021, "share_of_its_oxygens_on_Si": 0.33, "share_of_its_oxygens_on_Hf": 0.67}}, "Si_O_Si_bridges": 43, "oxygens_on_one_Si": 10, "O_O_bonds": 0}, "structure_from_the_learned_potentials": {"cell_angstrom": [10.5, 10.5, 29.0], "elements": "O O Si O Si O O O O O Si Si O O O O O O O Si O O Si O O O O O Si O O O O Si O Si O Si O O Si O O O Si O O O Si O Si Si Si Si Si O O O O O O O O O Si Si Si Si O Si O Si Hf O O O Hf Hf O O O O O O Hf Hf O O O O O O O O O O O O O O O Hf Hf O O Hf Hf O O Hf Hf O O O Hf O O Hf Hf Hf O Hf O O O O O Hf O O Hf Hf O Hf O O O O Hf Hf O O Hf Hf O B O O O O O O O O O B Sc Sc B B Sc O Sc O", "tags": "00010011011110000011101100110101000001010110010010111111110011111000000011221221212122212111122122222211211112222122112211212112221121111212111211111111111111111111", "positions_angstrom": [[3.497, 2.172, 6.498], [4.709, 10.22, 8.826], [0.591, 2.062, 8.86], [7.531, 2.64, 9.54], [2.102, 1.363, 6.509], [1.678, 7.81, 5.401], [0.8, 1.84, 10.477], [3.395, 3.374, 12.276], [9.574, 1.588, 8.517], [8.608, 0.598, 10.792], [6.856, 4.026, 9.975], [9.325, 5.044, 11.52], [5.559, 3.832, 10.933], [1.025, 2.388, 5.843], [9.637, 4.157, 6.592], [4.038, 8.484, 6.053], [7.383, 0.137, 8.468], [5.687, 0.768, 6.658], [4.812, 7.655, 11.084], [4.293, 4.578, 11.616], [10.04, 6.214, 10.665], [10.448, 8.305, 9.134], [4.743, 1.009, 9.815], [7.845, 4.891, 10.909], [1.365, 6.654, 7.781], [8.922, 6.267, 8.212], [8.116, 7.883, 10.283], [2.34, 7.767, 10.048], [2.509, 8.99, 6.159], [7.06, 9.498, 12.149], [2.26, 10.498, 5.633], [3.531, 1.178, 10.838], [4.19, 7.248, 8.429], [8.236, 1.189, 9.336], [9.948, 6.637, 5.866], [6.011, 10.142, 7.8], [7.526, 5.428, 6.172], [3.781, 7.022, 9.989], [5.747, 3.474, 6.573], [6.506, 0.641, 15.221], [4.978, 2.168, 7.113], [9.3, 5.232, 13.144], [2.287, 0.979, 13.069], [4.911, 2.234, 8.756], [9.001, 5.64, 6.72], [6.916, 7.03, 12.625], [5.216, 6.1, 6.533], [1.629, 1.094, 8.057], [0.897, 1.196, 13.841], [0.963, 3.523, 8.22], [5.234, 7.209, 12.614], [9.366, 7.149, 9.512], [6.18, 1.703, 14.016], [3.523, 1.73, 12.366], [7.908, 8.161, 11.866], [3.589, 5.451, 10.422], [4.685, 5.667, 12.775], [1.08, 2.382, 14.936], [6.573, 4.87, 8.626], [2.074, 9.091, 7.711], [7.38, 1.545, 12.914], [6.037, 0.889, 10.751], [9.705, 7.432, 15.964], [4.798, 1.276, 13.251], [7.266, 0.517, 11.704], [6.244, 4.941, 7.019], [4.938, 7.596, 7.061], [1.471, 7.997, 8.707], [6.199, 8.6, 7.333], [1.042, 6.544, 6.182], [1.518, 5.007, 5.898], [0.704, 3.779, 6.618], [9.786, 4.041, 19.407], [4.164, 8.096, 16.401], [6.336, 6.41, 21.784], [9.836, 3.887, 21.594], [6.045, 4.291, 19.344], [8.086, 5.295, 22.076], [8.082, 9.174, 23.53], [8.178, 0.042, 19.94], [6.336, 3.886, 21.592], [7.58, 7.984, 18.668], [2.836, 6.41, 21.786], [4.0, 0.311, 16.64], [4.585, 5.296, 22.076], [1.084, 0.048, 22.062], [8.089, 6.735, 23.596], [7.753, 5.422, 15.509], [9.835, 1.167, 21.776], [2.82, 1.976, 17.68], [6.336, 5.524, 17.791], [10.355, 9.086, 18.324], [4.474, 5.455, 19.974], [4.583, 9.175, 23.534], [4.586, 6.734, 23.599], [6.244, 2.873, 17.608], [6.333, 9.138, 21.581], [4.584, 3.921, 23.545], [9.836, 6.413, 21.774], [4.584, 1.479, 23.591], [9.836, 9.141, 21.579], [6.336, 7.885, 23.167], [3.292, 7.155, 19.694], [4.809, 0.259, 19.867], [2.836, 9.136, 21.58], [7.907, 6.693, 17.305], [9.827, 0.645, 19.017], [8.864, 2.444, 18.454], [1.708, 7.911, 16.241], [1.084, 5.295, 22.075], [9.836, 7.883, 23.161], [1.086, 3.922, 23.547], [1.085, 1.479, 23.593], [2.835, 6.627, 17.738], [2.836, 7.884, 23.167], [2.835, 1.162, 21.775], [9.272, 0.284, 17.001], [8.432, 6.909, 14.375], [9.836, 2.629, 23.174], [6.335, 2.628, 23.172], [4.41, 2.987, 19.426], [7.766, 1.585, 16.75], [8.084, 3.921, 23.549], [9.597, 5.615, 17.983], [2.834, 3.886, 21.591], [4.774, 8.221, 19.319], [3.981, 4.374, 15.934], [4.584, 0.046, 22.06], [1.081, 6.734, 23.596], [6.335, 1.162, 21.778], [0.154, 9.409, 16.221], [2.342, 3.38, 19.483], [8.085, 1.479, 23.595], [4.864, 1.358, 18.25], [1.012, 10.251, 19.907], [9.156, 8.071, 12.857], [1.12, 4.978, 20.026], [1.084, 9.174, 23.533], [0.818, 6.115, 17.03], [8.085, 0.049, 22.061], [7.16, 7.96, 15.633], [1.595, 4.295, 17.794], [6.429, 9.372, 19.433], [2.835, 2.628, 23.17], [1.416, 7.851, 19.575], [0.794, 9.001, 19.33], [0.64, 2.352, 19.582], [1.592, 0.091, 16.883], [6.472, 0.158, 17.816], [10.128, 3.706, 11.134], [8.713, 2.712, 15.507], [0.253, 10.362, 14.446], [4.895, 8.263, 13.744], [0.775, 4.964, 15.46], [7.975, 4.778, 19.941], [2.751, 0.718, 17.001], [9.949, 3.707, 14.505], [5.897, 4.412, 16.006], [2.998, 7.624, 16.75], [0.129, 2.5, 11.46], [2.321, 3.533, 16.105], [6.115, 3.176, 14.546], [5.477, 9.143, 15.426], [10.448, 2.079, 12.772]]}, "structure_after_r2SCAN": {"cell_angstrom": [10.5, 10.5, 29.0], "elements": "O O Si O Si O O O O O Si Si O O O O O O O Si O O Si O O O O O Si O O O O Si O Si O Si O O Si O O O Si O O O Si O Si Si Si Si Si O O O O O O O O O Si Si Si Si O Si O Si Hf O O O Hf Hf O O O O O O Hf Hf O O O O O O O O O O O O O O O Hf Hf O O Hf Hf O O Hf Hf O O O Hf O O Hf Hf Hf O Hf O O O O O Hf O O Hf Hf O Hf O O O O Hf Hf O O Hf Hf O B O O O O O O O O O B Sc Sc B B Sc O Sc O", "tags": "00010011011110000011101100110101000001010110010010111111110011111000000011221221212122212111122122222211211112222122112211212112221121111212111211111111111111111111", "positions_angstrom": [[3.497, 2.172, 6.498], [4.709, 10.22, 8.826], [0.591, 2.062, 8.86], [7.528, 2.637, 9.543], [2.102, 1.363, 6.509], [1.678, 7.81, 5.401], [0.786, 1.834, 10.473], [3.343, 3.365, 12.228], [9.574, 1.588, 8.517], [8.591, 0.587, 10.788], [6.84, 4.018, 9.974], [9.308, 5.033, 11.496], [5.536, 3.82, 10.921], [1.025, 2.388, 5.843], [9.637, 4.157, 6.592], [4.038, 8.484, 6.053], [7.383, 0.137, 8.468], [5.687, 0.768, 6.658], [4.793, 7.64, 11.059], [4.261, 4.563, 11.592], [10.03, 6.212, 10.66], [10.448, 8.305, 9.134], [4.722, 1.007, 9.806], [7.825, 4.89, 10.898], [1.365, 6.654, 7.781], [8.922, 6.267, 8.212], [8.099, 7.876, 10.262], [2.33, 7.755, 10.044], [2.509, 8.99, 6.159], [7.03, 9.479, 12.119], [2.26, 10.498, 5.633], [3.481, 1.168, 10.791], [4.19, 7.248, 8.429], [8.236, 1.189, 9.336], [9.948, 6.637, 5.866], [6.011, 10.142, 7.8], [7.526, 5.428, 6.172], [3.764, 7.007, 9.975], [5.747, 3.474, 6.573], [6.392, 0.589, 15.141], [4.978, 2.168, 7.113], [9.258, 5.2, 13.112], [2.195, 1.008, 13.027], [4.911, 2.234, 8.756], [9.001, 5.64, 6.72], [6.864, 7.012, 12.586], [5.216, 6.1, 6.533], [1.629, 1.094, 8.057], [0.791, 1.175, 13.79], [0.963, 3.523, 8.22], [5.19, 7.192, 12.587], [9.363, 7.152, 9.509], [6.092, 1.663, 13.951], [3.447, 1.722, 12.316], [7.873, 8.14, 11.845], [3.568, 5.437, 10.392], [4.646, 5.65, 12.754], [0.94, 2.343, 14.904], [6.573, 4.87, 8.626], [2.074, 9.091, 7.711], [7.328, 1.523, 12.89], [6.011, 0.886, 10.739], [9.595, 7.364, 15.924], [4.719, 1.236, 13.179], [7.238, 0.496, 11.682], [6.244, 4.941, 7.019], [4.938, 7.596, 7.061], [1.471, 7.997, 8.707], [6.199, 8.6, 7.333], [1.042, 6.544, 6.182], [1.518, 5.007, 5.898], [0.704, 3.779, 6.618], [9.619, 3.941, 19.327], [4.034, 8.077, 16.328], [6.156, 6.285, 21.684], [9.656, 3.762, 21.494], [5.878, 4.202, 19.247], [7.906, 5.17, 21.976], [7.902, 9.049, 23.43], [7.997, -0.051, 19.833], [6.156, 3.761, 21.492], [7.409, 7.902, 18.589], [2.656, 6.285, 21.685], [3.816, 0.276, 16.513], [4.406, 5.171, 21.976], [0.904, -0.078, 21.962], [7.909, 6.61, 23.496], [7.694, 5.337, 15.439], [9.655, 1.042, 21.676], [2.673, 1.938, 17.577], [6.214, 5.437, 17.702], [10.184, 8.996, 18.226], [4.302, 5.358, 19.867], [4.403, 9.05, 23.434], [4.406, 6.609, 23.499], [6.091, 2.787, 17.529], [6.153, 9.013, 21.48], [4.404, 3.796, 23.445], [9.656, 6.288, 21.674], [4.404, 1.354, 23.49], [9.656, 9.016, 21.478], [6.157, 7.76, 23.066], [3.119, 7.056, 19.613], [4.636, 0.172, 19.751], [2.656, 9.011, 21.48], [7.792, 6.608, 17.252], [9.67, 0.542, 18.939], [8.699, 2.337, 18.386], [1.585, 7.874, 16.175], [0.905, 5.17, 21.975], [9.656, 7.758, 23.061], [0.906, 3.796, 23.447], [0.905, 1.354, 23.493], [2.728, 6.579, 17.648], [2.656, 7.759, 23.067], [2.655, 1.037, 21.674], [9.108, 0.188, 16.913], [8.344, 6.858, 14.34], [9.656, 2.504, 23.074], [6.155, 2.503, 23.072], [4.257, 2.891, 19.342], [7.625, 1.502, 16.697], [7.904, 3.796, 23.448], [9.471, 5.521, 17.918], [2.654, 3.761, 21.491], [4.603, 8.115, 19.256], [3.872, 4.343, 15.862], [4.404, -0.079, 21.96], [0.901, 6.609, 23.496], [6.155, 1.037, 21.678], [0.018, 9.355, 16.138], [2.19, 3.286, 19.388], [7.905, 1.354, 23.494], [4.696, 1.282, 18.145], [0.844, 10.126, 19.826], [9.11, 8.028, 12.843], [0.941, 4.869, 19.935], [0.904, 9.049, 23.432], [0.701, 6.073, 16.996], [7.905, -0.076, 21.961], [7.049, 7.883, 15.586], [1.515, 4.266, 17.721], [6.249, 9.288, 19.331], [2.655, 2.503, 23.07], [1.22, 7.72, 19.46], [0.613, 8.883, 19.238], [0.496, 2.252, 19.465], [1.409, 0.053, 16.857], [6.276, 0.037, 17.684], [10.111, 3.704, 11.091], [8.579, 2.622, 15.456], [0.164, 10.324, 14.37], [4.84, 8.253, 13.7], [0.663, 4.934, 15.417], [7.806, 4.678, 19.842], [2.576, 0.678, 16.91], [9.808, 3.68, 14.5], [5.781, 4.368, 15.926], [2.872, 7.59, 16.673], [0.081, 2.492, 11.434], [2.204, 3.518, 16.025], [6.004, 3.138, 14.465], [5.385, 9.115, 15.412], [10.344, 2.054, 12.724]]}, "run_times": ["melt and quench of 2 cells with the learned potential PET-MAD, 64 runs (164 atoms): 2,344 to 6,112 s each on 4 vCPUs (AMD EPYC, Intel Xeon).", "r²SCAN relaxation, 128 runs (164 atoms): 100 to 1,274 s each on 16 vCPUs (AMD EPYC, Intel Xeon).", "HSE06 single point, 4 runs (164 atoms): 484 to 896 s each on 16 vCPUs (AMD EPYC, Intel Xeon)."]}